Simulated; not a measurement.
{"subject": "Diffusion of one Zr adatom at a B step (with a triangular microfacet) of Zr(0001)", "series": ["Adatoms at a B step (with a triangular microfacet) of Zr(0001), in which the adatom changes", "Zr adatoms at a B step (with a triangular microfacet) of metals' close-packed faces, in which the substrate's metal changes", "Metals' own adatoms at a B step (with a triangular microfacet) of metals' close-packed faces, in which the metal changes"], "substrate": "The cell has Zr₁₀₈ and one adatom, in 9.55 × 22.64 Å at 90°, and is 26.2 Å high. It was cut from the hcp crystal (a = 3.185 Å in PBEsol, and r²SCAN+rVV10's c/a of 1.589), with close-packed rows along x, and its lowest 54 atoms are held. The slab is the vicinal (1 0 -1 8) face, whose straight steps have no kinks and lie only four or five rows apart. The clean slab was relaxed in each semilocal method, also from one random shake, which found nothing lower by over 0.02 eV. No other reconstruction was tried, whatever the real face does.", "method": {"PBEsol": "Plane-wave PAW in the DFT code, with a cutoff of 420 eV (the middle of a smooth one), 3 × 2 k-points shifted off Γ, Gaussian smearing of 0.15 eV extrapolated to zero, and a dipole correction. Spin is collinear, with a free moment. Each site and saddle is converged to 0.03 eV/Å on DFT's own forces, and each saddle's DFT curvature along its path is negative or nearly zero, unless a doubt says otherwise. Forces had an SCF tolerance of 1e-6 eV an atom, which is looser than the default. Each energy had the default, and the program's search for lower electronic states. In a magnetic slab that search keeps the order of the slab's moments.", "r²SCAN+rVV10": "Converged in the same way at its own lattice constant (+1.5%), with a cutoff of 450 eV. PBEsol's points didn't give its barriers, so it had a search of its own, from those paths.", "RPBE": "Converged in the same way at its own lattice constant (+2.4%), with a cutoff of 420 eV. PBEsol's points didn't give its barriers, so it had a search of its own, from those paths.", "search": "The learned potential PET-MAD-S v1.6.0 and then PET-OMAD-S v1.0.0, corrected to this case's 74 PBEsol points, proposed the structures. From 22 unlike places it found 8 sites and traced 5 paths between sites, and 2 exchanges with one surface atom, of which DFT followed the lowest if it came within about 0.6 eV of the hops. Every energy here is DFT's, but which sites a saddle joins, and the stability of each point in other directions, rest on that corrected potential.", "left_out": "The energies have no zero-point or thermal part, and no spin–orbit coupling. The cell is neutral, and the surface has no defects but those named."}, "known_errors": ["Against 5 measured barriers along steps, r²SCAN+rVV10's median error is 35% (0.27 eV), and against 10 measured Ehrlich–Schwoebel barriers it is 0.15 eV (120% of their mean size), with 0.68 eV the worst. PBEsol's are 39% and 136%, and RPBE's 30% and 98%. Always guessing the median measured value would err by 18% and 0.05 eV (44%), so both miss our marks. It was noticed afterwards that one measured descent probably counts from a trap at the step's brink. Counted so, r²SCAN+rVV10's median error falls to 0.10 eV (85%), which still misses. Real steps have kinks, at which descent can be easier. On flat faces, mostly of metals, r²SCAN+rVV10's barriers have a median error of 26% against 87 measurements, which misses our mark of 20%.", "Against 26 measured adsorption energies of metal atoms, nearly all on metals, r²SCAN+rVV10's median error is 26% (0.53 eV; always guessing the measured median gives 15%), and it binds too strongly in 21. That misses our mark of 10%.", "A harder search from other starts, begun on another potential, was made for 7 random cases of this sort (1 slower one had not ended, and may do worse). It changed none of 27 barriers by over 0.03 eV, and 1 more had a value in only one of the searches. Rearranged structures are only met by chance, and it met one over 0.1 eV below the usual search's lowest in none of those cases.", "In 4 random cases at steps, one more layer with a finer k-mesh and more vacuum changed barriers by a mean of 0.02 eV (4% of their mean size) and at most 0.05 eV, and adsorption energies by a mean of 0.01 eV (1% or less of their mean size) and at most 0.01 eV. It changed one case's Ehrlich–Schwoebel barriers by more, from +0.09 to -0.06 eV by a hop, and from -0.07 to -0.16 by exchange. Wider terraces weren't tried. "], "meanings": "An adsorption energy is from the clean slab and the free atom, and is negative where the atom binds. The terrace's hop runs along the step, between the first and second rows behind the edge's own. A barrier for descending counts from the lowest site at the brink, or from the terrace's if the brink has none. An Ehrlich–Schwoebel barrier is the descent's saddle less that of the terrace's hop. In an exchange the adatom takes the place of an atom of the edge, and pushes it out to the step's foot. Exchange on the terrace and along the foot isn't covered, though on some (100) faces it is the terrace's easier move.", "doubts": ["Some of these results are doubtful; see the notes after them."], "energies_eV": {"barrier for hopping on the terrace": {"PBEsol": 0.017, "RPBE": 0.015}, "barrier for hopping along the step's foot": {"PBEsol": 0.291, "r²SCAN+rVV10": 0.26, "RPBE": 0.239}, "barrier for descending by a hop": {"PBEsol": 1.269, "r²SCAN+rVV10": 1.414, "RPBE": 1.324}, "Ehrlich–Schwoebel barrier, by a hop": {"RPBE": 1.211}, "barrier for descending by exchange": {"PBEsol": 0.189, "r²SCAN+rVV10": 0.216, "RPBE": 0.186}, "Ehrlich–Schwoebel barrier, by exchange": {"RPBE": 0.072}, "energy at the step's foot, from the terrace": {"RPBE": -1.065}, "adsorption energy at the step's foot": {"PBEsol": -6.607, "r²SCAN+rVV10": -5.744, "RPBE": -5.478}}, "agreement_between_methods": ["The barrier for hopping along the step's foot spans 0.052 eV among these 3 methods, or 20% of their mean size.", "The adsorption energy at the step's foot spans 1.129 eV among these 3 methods, or 19% of their mean size.", "Of descent by a hop and descent by exchange, descent by exchange is lower in PBEsol, r²SCAN+rVV10 and RPBE.", "They agree on the sign of each energy that more than one of them gives."], "rates_per_second": {"about": "At 25, 100, 250 and 400 °C, for crossing one copy of that saddle from the site that its barrier counts from, by transition-state theory with no tunnelling or recrossing. Every method takes PBEsol's prefactors, which treat the adatom alone, on a held slab, as a quantum harmonic oscillator. The prefactors haven't been checked against measurements, and an error of 0.1 eV in a barrier changes a rate 49-fold at 25 °C and 5.6-fold at 400 °C.", "hopping on the terrace": {"prefactor": "1.9e12, 1.9e12, 1.9e12, 1.9e12 (assumed to be that for hopping along the step's foot, so these rates may be tenfold off or more)", "note": "The barrier is under 3 kT from 25 °C in PBEsol, r²SCAN+rVV10 and RPBE. The motion is then no longer by separate hops, and the rate is only a scale.", "PBEsol": "1.0e12, 1.1e12, 1.3e12, 1.4e12", "r²SCAN+rVV10": "1.6e12, 1.7e12, 1.7e12, 1.8e12", "RPBE": "1.1e12, 1.2e12, 1.4e12, 1.5e12", "fastest_over_slowest": "1.6, 1.5, 1.3, 1.2"}, "hopping along the step's foot": {"prefactor": "1.9e12, 1.9e12, 1.9e12, 1.9e12 (from vibrations of 1.7, 3.5 and 4.6 THz at the site, and 3.4 and 4.3 THz across the saddle)", "PBEsol": "2.3e7, 2.3e8, 3.0e9, 1.3e10", "r²SCAN+rVV10": "7.8e7, 6.0e8, 6.0e9, 2.2e10", "RPBE": "1.8e8, 1.1e9, 9.6e9, 3.1e10", "fastest_over_slowest": "7.6, 5, 3.2, 2.5"}, "descending by a hop": {"prefactor": "1.4e12, 1.4e12, 1.4e12, 1.4e12 (from vibrations of 1.6, 2.1 and 4.7 THz at the site, and 2.8 and 3.9 THz across the saddle)", "PBEsol": "5.1e-10, 1.0e-5, 8.6e-1, 4.5e2", "r²SCAN+rVV10": "1.8e-12, 1.2e-7, 3.4e-2, 3.7e1", "RPBE": "6.0e-11, 1.9e-6, 2.5e-1, 1.8e2", "fastest_over_slowest": "2.8e2, 91, 25, 12"}, "descending by exchange": {"prefactor": "1.9e12, 1.9e12, 1.9e12, 1.9e12 (assumed to be that for hopping along the step's foot, so these rates may be tenfold off or more)", "PBEsol": "1.2e9, 5.4e9, 2.9e10, 7.4e10", "r²SCAN+rVV10": "4.3e8, 2.3e9, 1.6e10, 4.7e10", "RPBE": "1.4e9, 6.0e9, 3.1e10, 7.8e10", "fastest_over_slowest": "3.2, 2.5, 1.9, 1.7"}}, "sites_and_saddles_in_PBEsol": {"terrace site": {"nearest_neighbours_A": "1 Zr at 2.59, 1 Zr at 2.98", "distance_beyond_the_edge's_row_A": -3.57, "height_over_the_edge's_row_A": 2.13, "most_displaced_atom_of_the_slab": "Zr, by 0.37 Å", "adatom's_Hirshfeld_moment_muB": 0.0, "change_in_the_work_function_eV": -0.22, "atoms_around_the_adatom_A": "Zr 0.00 0.00 0.00; Zr -0.47 1.41 -2.12; Zr 1.09 -1.40 -2.39; Zr -1.90 -1.38 -2.28; Zr 2.63 1.19 -1.67; Zr -3.60 1.22 -1.64; Zr 1.17 3.82 -1.22"}, "saddle on the terrace": {"energy_over_the_terrace_site_eV": 0.017, "nearest_neighbours_A": "2 Zr at 2.77, 1 Zr at 3.25, 1 Zr at 3.31", "distance_beyond_the_edge's_row_A": -4.03, "height_over_the_edge's_row_A": 2.17, "most_displaced_atom_of_the_slab": "Zr, by 0.21 Å", "adatom's_Hirshfeld_moment_muB": 0.34, "cell's_moment_muB": 0.58, "change_in_the_work_function_eV": -0.21, "adatom's_rough_share_of_the_motion_along_the_path": 0.8, "atoms_around_the_adatom_A": "Zr 0.00 0.00 0.00; Zr -0.74 -0.94 -2.49; Zr 0.83 1.83 -1.90; Zr -2.27 1.66 -1.63; Zr 2.27 -0.93 -2.22; Zr -0.83 4.33 -1.17; Zr -3.91 -0.98 -2.23"}, "site at the brink": {"energy_over_the_terrace_site_eV": -0.11, "nearest_neighbours_A": "1 Zr at 2.55, 1 Zr at 3.02, 1 Zr at 3.04", "distance_beyond_the_edge's_row_A": -1.8, "height_over_the_edge's_row_A": 2.04, "most_displaced_atom_of_the_slab": "Zr, by 0.44 Å", "adatom's_Hirshfeld_moment_muB": 0.0, "change_in_the_work_function_eV": -0.2, "atoms_around_the_adatom_A": "Zr 0.00 0.00 0.00; Zr 0.03 -0.47 -2.51; Zr -1.44 2.19 -1.51; Zr 1.50 2.18 -1.50; Zr -3.01 -0.36 -1.94; Zr 3.08 -0.36 -1.94"}, "saddle of the descent by a hop": {"energy_over_the_terrace_site_eV": 1.159, "nearest_neighbours_A": "1 Zr at 2.59, 1 Zr at 2.64", "distance_beyond_the_edge's_row_A": 0.42, "height_over_the_edge's_row_A": 1.48, "most_displaced_atom_of_the_slab": "Zr, by 0.66 Å", "adatom's_Hirshfeld_moment_muB": 0.0, "change_in_the_work_function_eV": -0.09, "adatom's_rough_share_of_the_motion_along_the_path": 0.83, "atoms_around_the_adatom_A": "Zr 0.00 0.00 0.00; Zr 1.65 -0.24 -1.98; Zr -2.18 -0.02 -1.48; Zr -0.44 -2.50 -1.95; Zr -0.41 1.12 -3.55; Zr 2.70 -2.93 -1.98"}, "saddle of the descent by exchange": {"energy_over_the_terrace_site_eV": 0.079, "nearest_neighbours_A": "1 Zr at 2.67, 1 Zr at 2.82, 1 Zr at 3.09, 1 Zr at 3.20", "distance_beyond_the_edge's_row_A": -1.17, "height_over_the_edge's_row_A": 1.89, "most_displaced_atom_of_the_slab": "Zr, by 0.48 Å", "adatom's_Hirshfeld_moment_muB": 0.0, "change_in_the_work_function_eV": -0.16, "adatom's_rough_share_of_the_motion_along_the_path": 0.37, "atoms_around_the_adatom_A": "Zr 0.00 0.00 0.00; Zr -0.48 2.03 -1.66; Zr 1.12 -1.22 -2.28; Zr -1.99 -1.10 -2.09; Zr 2.41 1.44 -1.53; Zr -3.50 1.47 -1.50"}, "site at the step's foot": {"nearest_neighbours_A": "1 Zr at 2.73, 1 Zr at 2.79, 1 Zr at 2.95, 1 Zr at 3.20", "distance_beyond_the_edge's_row_A": 2.46, "height_over_the_edge's_row_A": -0.24, "most_displaced_atom_of_the_slab": "Zr, by 0.43 Å", "adatom's_Hirshfeld_moment_muB": 0.0, "change_in_the_work_function_eV": -0.04, "atoms_around_the_adatom_A": "Zr 0.00 0.00 0.00; Zr -0.44 1.70 -2.09; Zr -0.37 -2.76 -0.24; Zr 1.13 -1.16 -2.47; Zr -1.93 -1.13 -2.29; Zr 2.64 1.38 -1.70; Zr 2.68 -2.32 -0.27; Zr -3.55 1.41 -1.67"}, "saddle along the step's foot": {"energy_over_the_terrace_site_eV": -0.921, "nearest_neighbours_A": "1 Zr at 2.90, 1 Zr at 2.95, 1 Zr at 2.96, 2 Zr at 3.00", "distance_beyond_the_edge's_row_A": 2.49, "height_over_the_edge's_row_A": -0.1, "most_displaced_atom_of_the_slab": "Zr, by 0.14 Å", "adatom's_Hirshfeld_moment_muB": 0.0, "change_in_the_work_function_eV": -0.02, "adatom's_rough_share_of_the_motion_along_the_path": 0.7, "atoms_around_the_adatom_A": "Zr 0.00 0.00 0.00; Zr 0.00 -1.23 -2.63; Zr 1.56 1.49 -2.02; Zr -1.56 1.49 -2.02; Zr 1.53 -2.55 -0.37; Zr -1.53 -2.55 -0.37"}}, "clean_surface": {"work_function_eV": {"PBEsol": 3.9, "r²SCAN+rVV10": 3.82, "RPBE": 3.65}, "largest_Hirshfeld_moment_of_an_atom_muB": {"PBEsol": 0.0, "r²SCAN+rVV10": 0.97, "RPBE": 0.48}}, "free_atom": {"moment_muB": {"PBEsol": 4.0, "r²SCAN+rVV10": 4.0, "RPBE": 2.0}, "note": "Each is that method's lowest state, while the real atom has 2 unpaired electrons (by ASE's table)."}, "notes_on_the_results": {"doubts": ["At the saddle along the step's foot the curvature along the estimated path is +0.20 eV/Å² in r²SCAN+rVV10, so it may be a shallow dip beside a slightly higher saddle.", "For the terrace site, saddle of the descent by a hop, saddle of the descent by exchange, site at the step's foot, saddle along the step's foot and clean slab, the program warned in RPBE that it couldn't confirm the electronic state as the lowest.", "The clean slab is magnetic in r²SCAN+rVV10 (up to 0.97 μB on an atom) and RPBE (up to 0.48 μB on an atom), but not in PBEsol. That magnetism may be an error of the functional, which its values then carry."]}, "run_times": ["r²SCAN+rVV10 relaxation of a bulk metal in the DFT code (2 atoms): 15 s on 8 vCPUs (AMD EPYC).", "r²SCAN+rVV10 relaxation of a clean slab (108 atoms): 308 s on one H100.", "PBEsol relaxation of a bulk metal in the DFT code (2 atoms): 10 s on 8 vCPUs (AMD EPYC).", "PBEsol relaxation of a clean slab, 2 runs (108 atoms): 24 to 37 s each on one H100.", "search for sites and paths on the learned potential PET-MAD-S v1.6.0 (109 atoms): 2,021 s on 8 vCPUs (AMD EPYC).", "PBEsol single points that steer the search in the DFT code, 19 runs (109 atoms): 17 to 32 s each on one H100.", "search for sites and paths on the learned potential PET-OMAD-S v1.0.0, corrected to the DFT points so far (109 atoms): 429 s on 16 vCPUs (Intel Xeon).", "search for sites and paths on the learned potential PET-OMAD-S v1.0.0, corrected to the DFT points so far, 15 runs (109 atoms): 142 to 653 s each on 8 vCPUs (AMD EPYC, Intel Xeon).", "PBEsol points that settle a minimum, and its search for lower states, in the DFT code, 5 runs (109 atoms): 55 to 86 s each on one H100.", "PBEsol points that settle a saddle, and its search for lower states, in the DFT code, 7 runs (109 atoms): 57 to 103 s each on one H100.", "PBEsol single point of a clean slab, with the search for lower states, in the DFT code (108 atoms): 32 s on one H100.", "PBEsol states of a free atom in the DFT code (1 atoms): 100 s on 8 vCPUs (AMD EPYC).", "PBEsol single points for the adatom's vibrations in the DFT code, 6 runs (109 atoms): 24 to 48 s each on one H100.", "r²SCAN+rVV10 single point of a clean slab, with the search for lower states, in the DFT code (108 atoms): 64 s on one H100.", "r²SCAN+rVV10 states of a free atom in the DFT code (1 atoms): 291 s on 8 vCPUs (AMD EPYC).", "r²SCAN+rVV10 points that settle a minimum, and its search for lower states, in the DFT code, 5 runs (109 atoms): 104 to 212 s each on one H100.", "r²SCAN+rVV10 points that settle a saddle, and its search for lower states, in the DFT code, 5 runs (109 atoms): 108 to 321 s each on one H100.", "r²SCAN+rVV10 single points that steer the search in the DFT code, 2 runs (109 atoms): 131 to 144 s each on one H100.", "RPBE relaxation of a bulk metal in the DFT code (2 atoms): 9 s on 8 vCPUs (AMD EPYC).", "RPBE relaxation of a clean slab, 2 runs (108 atoms): 90 to 130 s each on one H100.", "RPBE single point of a clean slab, with the search for lower states, in the DFT code (108 atoms): 110 s on one H100.", "RPBE states of a free atom in the DFT code (1 atoms): 22 s on 8 vCPUs (AMD EPYC).", "RPBE points that settle a minimum, and its search for lower states, in the DFT code, 5 runs (109 atoms): 103 to 161 s each on one H100.", "RPBE points that settle a saddle, and its search for lower states, in the DFT code, 8 runs (109 atoms): 128 to 325 s each on one H100.", "RPBE single points that steer the search in the DFT code, 2 runs (109 atoms): 45 to 95 s each on one H100."]}